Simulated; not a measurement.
{"material": "amorphous SiO₂/largely crystalline HfO₂ with an oxide layer of 50% Mo and 50% Zr", "family": "dipole layers between amorphous silica and largely crystalline hafnia", "design": {"dopant": "Zr", "codopant": "Mo", "share": 50}, "added_cations_1e14_per_cm2": {"Mo": 3.63, "Zr": 3.63}, "method": "Learned potentials made this structure. NEP89 quenched the two films, and PET-MAD relaxed them, and then, with every mass set to 25 u, melted the middle of the stack at 5000 K, held it at 3200 K for 4.5 ps, cooled it to 1400 K in 9 ps and then to 100 K, and relaxed it. r²SCAN at 500 eV (PAW, Γ point, dipole correction) then relaxed it for up to 12 steps, towards 0.12 eV/Å. Atoms tagged 0 stayed where the potentials put them, and those tagged 2 moved as one body. The undoped stacks' and crystalline oxides' values were calculated beforehand in the DFT code, with the same PAW files. A threshold shift is the vacuum step of a blank, which is the same stack with a layer of HfO₂, less this stack's.", "check_against_measurements": "This method missed its check: for six elements, differences between mean shifts were 0.32 V off, where 0.25 was allowed and predicting no change gives 0.44. That supports a large change's direction, and not its size. The other quantities are unchecked. No measured shift was compared for Mo. No measured shift was compared for Zr.", "limits": "There is no silicon channel, gate metal or fixed charge, and the layer was put at the interface by hand. The potentials have no explicit long-range electrostatics. PET-MAD's energies favour large dipoles more than r²SCAN's do, so it probably exaggerates differences between layers. The slab's free faces can set its gap. The melt's height is fixed by an assumed volume for each oxide, which the added thickness mostly repeats.", "note": "This is one small glass. Its step scatters from glass to glass by 0.6 to 1.2 V, depending on the layer, so only the mean of many is a prediction. A state's shares are as the DFT code divides it among the atoms, and another division would give other shares.", "zero_of_the_shifts": "The blank only adds HfO₂ to HfO₂, which should shift nothing, yet its vacuum step lies 0.26 ± 0.05 V from that of the stack with no layer, for an unknown cause. So the zero of these shifts is unsure by about that much, and those from the blank were mostly more negative than the measured ones. This layer's mean shift is negative from the blank and positive from the stack with no layer, so the calculation doesn't show which way it moves a threshold.", "threshold_shift_of_all_cells_V": {"mean": -0.153, "standard_error": 0.071, "cells": 123, "mean_from_the_stack_with_no_layer": 0.115}, "r2SCAN": {"vacuum_step_hafnia_less_silica_eV": -1.666, "slab_gap_eV": 2.161, "highest_filled_state_shares": {"Si": 0.0, "O": 0.95, "Hf": 0.03, "Mo": 0.01, "Zr": 0.01}, "lowest_empty_state_shares": {"Si": 0.0, "O": 0.35, "Hf": 0.03, "Mo": 0.61, "Zr": 0.01}, "threshold_shift_V": 0.14, "largest_force_left_eV_per_angstrom": 0.118, "dopants": {"Mo": {"effective_coordination_number": 4.03, "oxygen_bond_angstrom": 1.785, "share_of_its_oxygens_on_Si": 0.06, "share_of_its_oxygens_on_Hf": 0.61}, "Zr": {"effective_coordination_number": 5.17, "oxygen_bond_angstrom": 2.068, "share_of_its_oxygens_on_Si": 0.26, "share_of_its_oxygens_on_Hf": 0.61}}, "Si_O_Si_bridges": 44, "oxygens_on_one_Si": 8, "O_O_bonds": 0}, "structure_from_the_learned_potentials": {"cell_angstrom": [10.5, 10.5, 30.0], "elements": "Si Si O O Si O Si O Si Si O O O O O O Si O O Si O O Si O O O O O Si O O O O Si O O Si Si O O Si O Si Si O O Si Si O O O O O O Si O O O O O O O Si O O Si O Si Si O O Si O O O Hf Hf O Hf Hf O Hf Hf O O O O O O Hf O O O O O O O O O Hf Hf O O O Hf Hf O O O Hf O O O O Hf O Hf O O Hf Hf O Hf Hf Hf Hf O O O O O Hf O Hf O O O O O Hf O O O Hf Mo O O Mo O O Mo O Zr O Zr Zr O O O O O O O O O O O Zr O Mo O O", "tags": "1010111100011110001000011011000000011001111000111010100111000110000100011122122211121221221112212221211211121222212111221211212111222211212111221111111111111111111111111111", "positions_angstrom": [[10.099, 3.981, 14.324], [3.743, 7.962, 6.151], [6.76, 2.271, 14.488], [6.683, 7.696, 8.046], [8.231, 6.607, 13.812], [1.205, 7.782, 9.5], [5.641, 9.557, 12.183], [2.728, 5.637, 9.223], [7.82, 4.75, 7.204], [2.595, 2.684, 7.48], [5.491, 1.182, 6.317], [2.273, 1.5, 12.518], [5.022, 8.019, 16.044], [4.593, 0.141, 12.806], [5.949, 9.991, 10.607], [7.615, 5.301, 8.722], [2.109, 6.927, 8.46], [10.08, 1.79, 8.317], [6.186, 6.597, 10.513], [6.416, 6.373, 8.93], [4.412, 10.348, 8.279], [3.906, 3.559, 7.8], [4.159, 0.345, 6.743], [6.964, 9.519, 13.132], [5.021, 8.064, 12.272], [9.396, 4.462, 7.041], [4.48, 2.837, 12.578], [4.111, 1.242, 10.511], [6.806, 7.455, 6.434], [1.114, 6.364, 7.328], [6.284, 1.548, 8.814], [2.072, 2.208, 8.917], [2.573, 7.153, 5.299], [4.028, 4.717, 8.92], [5.128, 5.672, 8.268], [9.262, 2.769, 15.063], [10.494, 8.867, 9.3], [6.64, 1.864, 7.248], [7.368, 5.939, 6.178], [2.288, 3.937, 11.66], [1.259, 2.701, 11.998], [9.47, 9.174, 10.5], [8.309, 1.585, 14.468], [9.496, 8.738, 6.506], [3.752, 9.564, 5.851], [1.523, 3.654, 6.807], [3.851, 1.396, 12.118], [0.748, 1.379, 9.342], [4.537, 4.052, 10.279], [0.493, 5.216, 5.111], [7.837, 7.524, 15.118], [6.892, 3.44, 6.971], [0.916, 4.27, 15.186], [9.544, 8.254, 8.067], [1.056, 6.641, 5.736], [9.115, 5.264, 14.124], [0.856, 10.268, 9.162], [0.427, 1.961, 10.81], [3.296, 7.754, 7.715], [2.926, 1.389, 6.59], [8.011, 1.134, 6.851], [3.96, 2.878, 15.943], [3.905, 4.131, 11.765], [10.473, 7.84, 5.554], [5.292, 7.533, 5.818], [9.605, 1.288, 6.823], [10.063, 10.273, 6.441], [5.214, 0.527, 9.544], [0.107, 3.94, 6.103], [7.954, 8.522, 5.964], [10.096, 2.412, 5.714], [5.642, 6.578, 12.051], [1.165, 2.38, 17.466], [3.294, 5.734, 20.867], [1.913, 4.041, 23.072], [8.633, 0.54, 24.454], [7.114, 2.383, 19.44], [4.631, 7.546, 22.878], [3.386, 0.542, 24.464], [6.047, 2.292, 23.353], [3.54, 5.55, 16.053], [9.644, 0.596, 20.718], [7.54, 5.749, 18.801], [9.884, 4.045, 22.868], [8.477, 2.279, 21.023], [9.882, 0.543, 22.872], [4.682, 2.296, 24.83], [2.835, 9.094, 14.55], [4.632, 0.546, 22.876], [0.8, 5.792, 23.354], [0.68, 7.528, 19.276], [8.818, 5.865, 17.29], [6.069, 5.694, 17.202], [9.881, 7.544, 22.869], [1.912, 7.544, 23.074], [5.992, 0.552, 19.353], [9.93, 2.295, 24.828], [7.49, 9.293, 24.878], [7.489, 5.788, 24.883], [4.667, 7.331, 20.722], [6.047, 9.292, 23.356], [0.475, 7.781, 15.459], [5.958, 4.114, 19.314], [2.239, 2.293, 24.889], [9.692, 7.568, 20.751], [7.079, 9.222, 19.377], [0.524, 5.898, 21.233], [2.24, 9.293, 24.888], [5.592, 9.261, 21.143], [3.384, 7.543, 24.465], [7.162, 0.542, 23.062], [4.632, 4.05, 22.878], [1.912, 0.543, 23.075], [0.527, 9.347, 21.117], [0.799, 2.292, 23.357], [2.995, 4.005, 18.778], [4.543, 4.105, 20.699], [0.809, 0.273, 15.663], [9.931, 9.289, 24.828], [8.636, 7.539, 24.455], [9.56, 4.071, 20.786], [7.488, 2.29, 24.877], [4.603, 0.676, 20.779], [9.929, 0.634, 17.199], [0.798, 9.292, 23.357], [2.098, 4.024, 16.715], [7.162, 4.043, 23.063], [5.77, 5.754, 21.323], [0.564, 2.135, 21.189], [5.837, 2.314, 21.198], [7.158, 7.54, 23.07], [3.384, 4.042, 24.464], [9.931, 5.79, 24.825], [8.635, 4.04, 24.453], [9.89, 9.278, 17.398], [8.591, 0.923, 18.826], [4.682, 5.793, 24.84], [2.992, 8.573, 20.491], [2.239, 5.793, 24.884], [1.791, 5.7, 19.51], [0.626, 4.048, 19.578], [8.518, 5.821, 20.722], [4.684, 9.295, 24.834], [6.045, 5.79, 23.361], [4.577, 6.582, 17.002], [8.324, 0.432, 15.657], [2.124, 8.979, 17.813], [5.519, 2.033, 15.854], [0.555, 0.475, 19.132], [5.261, 0.313, 15.738], [1.173, 9.278, 14.73], [6.826, 6.183, 13.077], [1.795, 2.317, 19.483], [8.757, 0.962, 13.076], [9.026, 9.519, 12.373], [10.181, 7.228, 17.332], [2.999, 0.41, 19.508], [9.024, 7.598, 12.83], [7.066, 9.285, 17.412], [6.105, 7.447, 19.307], [4.421, 5.539, 12.349], [3.691, 6.806, 18.573], [6.412, 2.333, 17.31], [1.223, 5.706, 17.514], [3.374, 2.415, 20.837], [0.112, 3.334, 12.924], [8.597, 7.651, 19.015], [6.769, 9.152, 15.578], [8.447, 3.888, 19.046], [1.82, 9.404, 19.424], [8.474, 9.4, 20.865], [0.423, 9.55, 13.115]]}, "structure_after_r2SCAN": {"cell_angstrom": [10.5, 10.5, 30.0], "elements": "Si Si O O Si O Si O Si Si O O O O O O Si O O Si O O Si O O O O O Si O O O O Si O O Si Si O O Si O Si Si O O Si Si O O O O O O Si O O O O O O O Si O O Si O Si Si O O Si O O O Hf Hf O Hf Hf O Hf Hf O O O O O O Hf O O O O O O O O O Hf Hf O O O Hf Hf O O O Hf O O O O Hf O Hf O O Hf Hf O Hf Hf Hf Hf O O O O O Hf O Hf O O O O O Hf O O O Hf Mo O O Mo O O Mo O Zr O Zr Zr O O O O O O O O O O O Zr O Mo O O", "tags": "1010111100011110001000011011000000011001111000111010100111000110000100011122122211121221221112212221211211121222212111221211212111222211212111221111111111111111111111111111", "positions_angstrom": [[10.161, 3.856, 14.289], [3.743, 7.962, 6.151], [6.867, 2.042, 14.403], [6.683, 7.696, 8.046], [8.308, 6.472, 13.716], [1.216, 7.778, 9.506], [5.712, 9.531, 12.164], [2.728, 5.634, 9.224], [7.82, 4.75, 7.204], [2.595, 2.684, 7.48], [5.491, 1.182, 6.317], [2.347, 1.437, 12.538], [5.204, 7.756, 15.932], [4.708, 0.146, 12.809], [5.983, 9.969, 10.588], [7.615, 5.301, 8.722], [2.109, 6.927, 8.46], [10.08, 1.79, 8.317], [6.207, 6.584, 10.517], [6.416, 6.373, 8.93], [4.412, 10.348, 8.279], [3.906, 3.559, 7.8], [4.159, 0.345, 6.743], [7.047, 9.443, 13.103], [5.071, 8.047, 12.272], [9.396, 4.462, 7.041], [4.533, 2.825, 12.57], [4.14, 1.221, 10.512], [6.806, 7.455, 6.434], [1.114, 6.364, 7.328], [6.284, 1.548, 8.814], [2.072, 2.208, 8.917], [2.573, 7.153, 5.299], [4.028, 4.717, 8.92], [5.128, 5.672, 8.268], [9.332, 2.643, 15.032], [10.524, 8.863, 9.264], [6.64, 1.864, 7.248], [7.368, 5.939, 6.178], [2.322, 3.861, 11.642], [1.318, 2.604, 11.982], [9.507, 9.2, 10.458], [8.438, 1.426, 14.432], [9.496, 8.738, 6.506], [3.752, 9.564, 5.851], [1.523, 3.654, 6.807], [3.923, 1.373, 12.118], [0.765, 1.347, 9.312], [4.56, 4.042, 10.267], [0.493, 5.216, 5.111], [8.036, 7.397, 15.045], [6.892, 3.44, 6.971], [0.989, 4.108, 15.149], [9.544, 8.254, 8.067], [1.056, 6.641, 5.736], [9.169, 5.122, 14.049], [0.892, 10.247, 9.076], [0.483, 1.844, 10.813], [3.296, 7.754, 7.715], [2.926, 1.389, 6.59], [8.011, 1.134, 6.851], [4.085, 2.638, 15.846], [3.932, 4.105, 11.75], [10.473, 7.84, 5.554], [5.292, 7.533, 5.818], [9.605, 1.288, 6.823], [10.063, 10.273, 6.441], [5.233, 0.511, 9.537], [0.107, 3.94, 6.103], [7.954, 8.522, 5.964], [10.096, 2.412, 5.714], [5.659, 6.548, 12.047], [1.361, 2.134, 17.358], [3.487, 5.466, 20.752], [2.091, 3.76, 22.952], [8.811, 0.259, 24.333], [7.299, 2.104, 19.333], [4.809, 7.265, 22.758], [3.564, 0.262, 24.343], [6.225, 2.011, 23.233], [3.711, 5.299, 15.917], [9.834, 0.324, 20.605], [7.735, 5.46, 18.664], [10.062, 3.764, 22.747], [8.656, 1.998, 20.923], [10.06, 0.262, 22.751], [4.86, 2.015, 24.709], [3.029, 8.874, 14.383], [4.81, 0.265, 22.755], [0.978, 5.512, 23.233], [0.864, 7.285, 19.165], [9.021, 5.586, 17.164], [6.253, 5.412, 17.079], [10.059, 7.263, 22.748], [2.09, 7.264, 22.953], [6.184, 0.281, 19.253], [10.108, 2.014, 24.707], [7.668, 9.012, 24.757], [7.668, 5.507, 24.762], [4.873, 7.051, 20.597], [6.225, 9.012, 23.235], [0.708, 7.524, 15.354], [6.165, 3.842, 19.212], [2.417, 2.012, 24.768], [9.872, 7.289, 20.63], [7.274, 8.941, 19.273], [0.708, 5.634, 21.113], [2.418, 9.012, 24.768], [5.78, 8.983, 21.017], [3.562, 7.262, 24.345], [7.34, 0.261, 22.942], [4.81, 3.769, 22.758], [2.09, 0.262, 22.955], [0.729, 9.076, 21.004], [0.977, 2.011, 23.237], [3.176, 3.748, 18.654], [4.73, 3.834, 20.577], [1.003, 0.011, 15.586], [10.109, 9.008, 24.708], [8.814, 7.258, 24.334], [9.748, 3.785, 20.663], [7.667, 2.009, 24.756], [4.79, 0.4, 20.66], [10.107, 0.362, 17.09], [0.976, 9.011, 23.236], [2.261, 3.792, 16.598], [7.34, 3.762, 22.943], [5.962, 5.479, 21.199], [0.752, 1.852, 21.061], [6.015, 2.038, 21.081], [7.337, 7.26, 22.949], [3.562, 3.761, 24.344], [10.109, 5.509, 24.704], [8.813, 3.759, 24.332], [10.033, 9.011, 17.263], [8.788, 0.643, 18.735], [4.86, 5.512, 24.719], [3.184, 8.29, 20.373], [2.417, 5.512, 24.764], [1.981, 5.443, 19.406], [0.83, 3.777, 19.478], [8.714, 5.54, 20.58], [4.862, 9.014, 24.714], [6.223, 5.509, 23.24], [4.765, 6.308, 16.872], [8.477, 0.256, 15.598], [2.315, 8.71, 17.701], [5.642, 1.794, 15.775], [0.755, 0.178, 19.006], [5.364, 0.076, 15.703], [1.372, 9.035, 14.624], [6.837, 6.107, 13.073], [1.994, 2.051, 19.355], [8.932, 0.814, 13.053], [9.133, 9.383, 12.349], [10.362, 6.976, 17.2], [3.189, 0.124, 19.406], [9.071, 7.426, 12.672], [7.222, 9.064, 17.315], [6.318, 7.165, 19.191], [4.417, 5.528, 12.334], [3.916, 6.526, 18.459], [6.556, 2.088, 17.221], [1.423, 5.471, 17.432], [3.565, 2.146, 20.708], [0.158, 3.222, 12.89], [8.792, 7.383, 18.886], [6.889, 8.967, 15.493], [8.652, 3.594, 18.921], [2.005, 9.121, 19.317], [8.674, 9.122, 20.757], [0.546, 9.31, 13.05]]}, "run_times": ["melt and quench of 2 cells with the learned potential PET-MAD, 64 runs (172 atoms): 2,144 to 6,633 s each on 4 vCPUs (AMD EPYC, Intel Xeon).", "r²SCAN relaxation, 127 runs (172 atoms): 118 to 975 s each on 16 vCPUs (AMD EPYC, Intel Xeon).", "HSE06 single point, 4 runs (172 atoms): 532 to 841 s each on 16 vCPUs (AMD EPYC)."]}